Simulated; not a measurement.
{"formula": "ScMgRh4", "space_group": "F-43m", "property": "Bader charges", "method": {"name": "r²SCAN, with Bader's analysis of the density", "program": "our DFT code", "known_error": "In our tests on over 100 crystals, our DFT code's and VASP's mean charges of an element differed by 0.01 e in the median, and by about 0.3 e at most, in perchlorates, where our DFT code's match a calculation with all the electrons."}, "notes": ["A Bader charge is not an oxidation state: in a salt it's usually smaller, and in an alloy it also counts how the atoms share the space.", "Our own script averages the atoms' charges, and gives any maximum of the density on a bond between two like atoms of a non-metal or metalloid to those atoms.", "Electrons between the atoms, as in an electride, count as an atom's unless the density has a maximum there."], "values": {"mean_charges_e": {"Sc": 1.66, "Mg": 1.61, "Rh": -0.82}, "mean_basin_volumes_Å3": {"Sc": 11.1, "Mg": 6.0, "Rh": 19.7}}, "structure": {"cell": {"a": 7.265}, "sites": [["Sc", "4a", 0, 0, 0], ["Mg", "4c", 0.25, 0.25, 0.25], ["Rh", "16e", 0.6248, 0.6248, 0.6248]], "relaxed_in": "r²SCAN", "starting_structure": "a calculated one from the Alexandria database"}, "ground_state": {"method": "r²SCAN", "program": "our DFT code", "energy_above_hull_meV_per_atom": 68, "magnetic_order": "none"}, "run_times": {"this_property": ["Our DFT code, r²SCAN single point with Bader charges (6 atoms, 1,024 k-points): 7 s on 4 vCPUs (AMD EPYC)."]}}